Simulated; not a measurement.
{"formula": "Y3AsTe3", "space_group": "P6_3/m", "property": "spin–orbit splittings at the band edges", "method": {"name": "r²SCAN with spin–orbit coupling", "program": "dft", "known_error": "In our tests on 11 semiconductors with no atom heavier than tellurium, r²SCAN's split-off energies were typically 5% under the measured ones (in Carrier and Wei, arXiv:cond-mat/0403409), while its gaps are usually too narrow, and its spin splittings have had only one test against measurement (Sakano et al., arXiv:1205.3005)."}, "notes": ["The bands, and so the gap, were made self-consistent with spin–orbit coupling, with no atom moved.", "The crystal has an inversion, which with time reversal keeps every level twofold, so no band's spins are split.", "Coordinates of k are in the reciprocal axes of the conventional cell.", "The remaining notes are on the crystal's structure and ground state.", "The ground state's two gaps alone don't show whether spin–orbit coupling has inverted the bands.", "With spin–orbit coupling a gap in r²SCAN+rVV10 is usually too narrow, unless the bands are inverted, so it needn't be nearer the real one than the gap without."], "caution": "Some of these results are doubtful; see the notes after them.", "structure": {"cell": {"a": 11.905, "c": 4.155}, "sites": [["Y", "6h", 0.4901, 0.1485, 0.25], ["As", "2c", "1/3", "2/3", 0.25], ["Te", "6h", 0.36, 0.3159, 0.25]], "relaxed_in": "r²SCAN+rVV10", "starting_structure": "a calculated one from the Open Quantum Materials Database"}, "values": {"r²SCAN_gap_without_the_coupling_eV": 0.33, "r²SCAN_gap_with_the_coupling_eV": 0.21, "valence_top_at": "Γ", "conduction_bottom_at": "near k = (0.17, 0.08, 0)", "valence_spin_splitting_meV": 0, "valence_spin_splitting_coefficient_α_eV_Å": 0, "conduction_spin_splitting_meV": 0, "conduction_spin_splitting_coefficient_α_eV_Å": 0}, "ground_state": {"method": "r²SCAN+rVV10", "program": "dft", "energy_above_hull_meV_per_atom": 125, "magnetic_order": "none"}, "notes_on_the_results": {"notes": ["In so narrow a gap the coupling may have inverted the bands, which this calculation doesn't check.", "Without the coupling, the valence edge at Γ has three levels within 444 meV. With it, the second pair of levels there lies 380 meV lower than the first, and the third 892 meV lower. The closest fit to one threefold level has a split-off energy of 620 meV. That doesn't count as a value, since levels so far apart may be unrelated, and fit by chance.", "Without the coupling, the conduction edge isn't a threefold level that lies clear of the other bands, so it gets no split-off energy.", "The remaining notes are on the crystal's structure and ground state.", "In r²SCAN+rVV10, a gap as narrow as this crystal's is often half the real one, or less."]}, "run_times": {"this_property": ["r²SCAN single point, 2 runs (14 atoms): 11 s (24 k-points) and 20 s (144 k-points) on 4 vCPUs (AMD EPYC).", "r²SCAN single point with band energies (14 atoms, 72 k-points, bands at 68 k-points): 14 s on 16 vCPUs (AMD EPYC).", "r²SCAN single point with band energies (14 atoms, 72 k-points, bands at 17 k-points): 25 s on 4 vCPUs (AMD EPYC).", "r²SCAN+SOC single point with band energies (14 atoms, 63 k-points, with a search for the band edges over many further k-points): 26 s on 16 vCPUs (AMD EPYC).", "Together these used 14 vCPU-minutes."]}}